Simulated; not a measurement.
{"formula": "Ti4Fe3Pt", "space_group": "P4/mmm", "property": "relaxed structure and formation energy", "method": {"name": "r²SCAN", "program": "dft", "known_error": "On magnetic metals in our tests, it missed measured formation enthalpies by 0.08 eV per atom and volumes by 2% on average. Its competing phases and elements may have used any of our builds. Put on one zero, their energies agreed within 0.13 meV per atom in nine of ten, but about one magnetic run in fifty ended in another state."}, "notes": ["A learned potential took the relaxation's first steps, and DFT finished it. No distortion of lower symmetry was looked for, except any that an order of spins or orbitals brings, so the crystal may be unstable against one.", "The values with spin–orbit coupling rest on a further run, with no atom moved and the spins started along c. All the others leave it out.", "The hull is built from a list of measured and predicted phases of these elements, in the same method. Most of those were relaxed by a learned potential and then loosely by DFT, which in a few left the potential's cell as it was.", "In our tests the cohesive energies of 22 transition metals missed by 0.4 eV per atom on average, and a compound carries its elements' errors in proportion.", "The states at the Fermi level are averaged over about 0.1 eV.", "A label such as Fe1 counts that element's sites, in the structure's order.", "The formation energy is relative to ω-Ti (lower in r²SCAN than its usual form), ferromagnetic bcc Fe and fcc Pt.", "Our list of phases has no other structure of this formula, so none was compared.", "r²SCAN puts the magnetic metals Cr, Fe and Co too low in energy beside many of their compounds, so one that has been made can seem unstable, most of all where that element is among its competing phases. In our tests, the formation energies of CoSb, Co₂P, Zr₂Co, HfCo₂, FeGe, FeSi and Cr₃Si lay about 0.1 to 0.2 eV per atom above measured ones, but those of Pt's alloys with Cr or Fe (CrPt₃, FePt, FePt₃ and Fe₃Pt) lay about as far below.", "r²SCAN can give a metal moments that are too large, or that the real one lacks, and can choose the wrong order."], "structure": {"cell": {"a": 4.292, "c": 6.107}, "sites": [["Ti", "4i", 0, 0.5, 0.2392], ["Fe", "1a", 0, 0, 0], ["Fe", "1b", 0, 0, 0.5], ["Fe", "1c", 0.5, 0.5, 0], ["Pt", "1d", 0.5, 0.5, 0.5]], "relaxed_in": "r²SCAN", "before_relaxation": {"source": "a calculated one from the Alexandria database", "space_group": "P4/mmm", "cell": {"a": 4.252, "c": 6.115}, "sites": [["Ti", "4i", 0, 0.5, 0.2379], ["Fe", "1a", 0, 0, 0], ["Fe", "1b", 0, 0, 0.5], ["Fe", "1c", 0.5, 0.5, 0], ["Pt", "1d", 0.5, 0.5, 0.5]]}}, "values": {"formation_energy_eV_per_atom": -0.427, "energy_above_hull_meV_per_atom": 21, "cohesive_energy_eV_per_atom": 5.23, "band_gap_eV": 0.0, "states_at_fermi_level_per_eV_per_atom": 0.55, "unenhanced_sommerfeld_coefficient_mJ_per_K2_per_mol_of_atoms": 1.31, "density_g_per_cm3": 8.18, "volume_Å3_per_atom": 14.06, "magnetic_order": "ferrimagnetic", "kind_of_order_is_decided_in_this_method": true, "net_moment_μB_per_formula_unit": 1.77, "formation_energy_with_spin_orbit_eV_per_atom": -0.429, "band_gap_with_spin_orbit_eV": 0.0, "states_at_fermi_level_with_spin_orbit_per_eV_per_atom": 0.56, "dimensions_of_bonding": 3, "is_polar": false, "nearest_neighbours_Å": {"Ti–Fe": 2.6, "Ti–Pt": 2.67}, "neighbours": {"Ti": "6 Fe (4 at 2.60 and 2 at 2.67 Å), 2 Pt at 2.67 Å and 6 Ti (1 at 2.92, 4 at 3.03 and 1 at 3.19 Å)", "Fe1": "8 Ti at 2.60 Å and 6 Fe (4 at 3.03 and 2 at 3.05 Å)", "Fe2": "8 Ti at 2.67 Å, 4 Pt at 3.03 Å and 2 Fe at 3.05 Å", "Fe3": "8 Ti at 2.60 Å, 4 Fe at 3.03 Å and 2 Pt at 3.05 Å", "Pt": "8 Ti at 2.67 Å and 6 Fe (4 at 3.03 and 2 at 3.05 Å)"}, "lowest_mixture_of_other_formulas": [{"formula": "TiFe2", "space_group": "Fd-3m", "share_of_atoms": 0.562, "formation_energy_eV_per_atom": -0.218, "structure_is_by_analogy": true}, {"formula": "Ti3Pt", "space_group": "Pm-3n", "share_of_atoms": 0.312, "formation_energy_eV_per_atom": -0.694, "structure_is_from": "the Materials Project"}, {"formula": "Ti5Pt3", "space_group": "P-4m2", "share_of_atoms": 0.125, "formation_energy_eV_per_atom": -0.866, "structure_is_by_analogy": true}], "energy_above_that_mixture_meV_per_atom": 21}, "notes_on_the_results": {"notes": ["The TiFe₂ in the mixture lies 7 meV per atom below a measured form, which is in space group P6_3/mmc (COD 1539904)."]}, "run_times": {"relaxation_and_ground_state": ["The learned potential PET-OMat, first guess at the structure, which DFT may not use (8 atoms): 11 s on 4 vCPUs (AMD EPYC).", "r²SCAN single point, 3 runs (8 atoms, spin-polarised): from 26 s (96 k-points) to 49 s (256 k-points, light settings) on 4 vCPUs (Intel Xeon), summing to 2.0 min.", "r²SCAN relaxation, 4 runs (spin-polarised): from 9 s (8 atoms, 768 k-points, 4 steps) to 28 s (16 atoms, 180 k-points, 5 steps) on 16 vCPUs (AMD EPYC), summing to 80 s.", "r²SCAN single point, 16 runs: from 10 s (8 atoms, 256 k-points, light settings) to 2.1 min (16 atoms, 128 k-points, spin-polarised, light settings) on 4 vCPUs (Intel Xeon), summing to 11 min.", "r²SCAN single point, 3 runs (16 atoms, spin-polarised): from 11 s to 26 s (both of those: 128 k-points, light settings) on 16 vCPUs (AMD EPYC), summing to 53 s.", "r²SCAN single point with band energies (8 atoms, 768 k-points, bands at 193 k-points, spin-polarised): 14 s on 16 vCPUs (AMD EPYC).", "r²SCAN single point with density of states (8 atoms, 245 k-points, 1,960-point k-mesh for the density of states, spin-polarised): 6 s on 16 vCPUs (AMD EPYC).", "r²SCAN+SOC single point with density of states (8 atoms, 245 k-points, 1,960-point k-mesh for the density of states): 32 s on 16 vCPUs (AMD EPYC).", "Together these used 1.7 vCPU-hours."]}}